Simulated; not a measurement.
{"formula": "NpAm4O10", "space_group": "I4/mmm", "property": "plasma frequency and Fermi velocity", "method": {"name": "r²SCAN", "program": "The DFT code and BoltzTraP2 26.3.1", "known_error": "In our tests on 28 metals, its plasma frequencies missed the measured ones by 13% in the median and were mostly too high, most of all in the magnets Fe and FeSn, at 1.7 and 2.6 times the measured."}, "notes": ["BoltzTraP2 interpolated the bands from 273 irreducible k-points. The sums over the Fermi surface are at 300 K, without spin–orbit coupling. The plasma frequency is Drude's, unscreened. All electrons are taken to have one mean free path λ, which isn't calculated. Correlations that make electrons heavier are left out.", "In reality an actinide's 5f bands are much changed by spin–orbit coupling and by correlation, which are left out, so these figures are only a rough guide wherever those bands reach the Fermi level.", "These are the figures of the magnetic order that is given, and can change much with that order.", "The remaining notes are on the crystal's structure and ground state.", "Nearly all the compounds of Am from which the hull is built are copies of like elements' compounds, so a missing competing phase is likelier than usual.", "A partly filled 5f shell has several states in r²SCAN, and a calculation can end in one that is up to 0.1 eV per atom above the lowest, with another gap and another ranking of the magnetic orders. In our tests against measurement, r²SCAN bound trivalent americium too weakly, by about 0.8 eV for each Am atom, and tetravalent by 0.4. So it can make americium divalent where it really isn't.", "The ground state's moments on neptunium and americium are the spins alone, without the orbital moments that spin–orbit coupling brings. The real moments on neptunium and americium, and their order, may be quite different, or they may vanish.", "r²SCAN can give a metal moments that are too large, or that the real one lacks, and can choose the wrong order."], "structure": {"cell": {"a": 3.804, "c": 26.988}, "sites": [["Np", "2a", 0, 0, 0], ["Am", "4e", 0, 0, 0.2002], ["Am", "4e", 0, 0, 0.3992], ["O", "4d", 0, 0.5, 0.25], ["O", "8g", 0, 0.5, 0.0481], ["O", "8g", 0, 0.5, 0.1501]], "relaxed_in": "r²SCAN", "starting_structure": "a guess, made by putting other elements into another crystal's structure, with its cell estimated from like compounds, by learned potentials and a fit to DFT's volumes"}, "values": {"plasma_frequency_eV": 1.57, "rms_fermi_velocity_1e5_m_per_s": 1.46, "resistivity_times_mean_free_path_1e-16_ohm_m2": 30.8, "lowest_plasma_frequency_eV": 0.87, "highest_plasma_frequency_eV": 1.83, "resistivity_times_mean_free_path_along_best_axis_1e-16_ohm_m2": 23.5, "resistivity_times_mean_free_path_along_worst_axis_1e-16_ohm_m2": 82.0, "spin_polarisation_of_current_percent": 100}, "ground_state": {"method": "r²SCAN", "program": "dft", "energy_above_hull_meV_per_atom": 13, "magnetic_order": "ferromagnetic"}, "notes_on_the_results": {"notes": ["The plasma frequency is 1.83 eV in the ab plane and 0.87 along c, with a root mean square of 1.57.", "The resistivity times λ is 23.5 × 10⁻¹⁶ Ω m² in the ab plane and 82.0 along c, with a harmonic mean of 30.8.", "The mean plasma frequency is 1.57 eV for the majority spin and 0.00 eV for the minority spin, which add in squares. In these sums the two spins have 0.58 and 0.00 states per eV and atom. With one relaxation time, the current's spin polarisation is 100%, in favour of the majority spin.", "The remaining notes are on the crystal's structure and ground state.", "The crystal lies 13 meV per atom above another structure of this formula, one built by analogy in space group C2/m.", "r²SCAN puts the filled 5f levels of neptunium and americium too high and the empty ones too low, which can close a gap, and then makes its magnetic order unreliable. Such salts are usually insulators, so the real crystal may well have a gap.", "Spin–orbit coupling takes the ground state's density of states at the Fermi level from 0.62 to 0.75 per eV per atom."]}, "run_times": {"this_property": ["r²SCAN single point with band energies, 5 runs (15 atoms, 484 k-points, spin-polarised): from 73 s (bands at 119 k-points) to 2.9 min (bands at 320 k-points) on 16 vCPUs (Intel Xeon), summing to 10 min.", "BoltzTraP2, band interpolation and Boltzmann transport, 3 runs (15 atoms, 14 bands): from 3 s (51 irreducible k-points) to 7 s (273 irreducible k-points) on 4 vCPUs (AMD EPYC), summing to 13 s.", "Together these used 2.8 vCPU-hours."]}}